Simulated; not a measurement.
{"formula": "KSCN", "space_group": "Pbcm", "property": "dielectric response", "method": {"name": "r²SCAN perturbation theory, at 0 K", "program": "dft", "known_error": "In our tests against measurements, in r²SCAN, electronic permittivities of main-group and closed-shell compounds were typically 4% too high (65 crystals), and static ones under 20 were 4% off (85, mostly measured at room temperature)."}, "notes": ["The indices and the reflectance, at normal incidence, hold well below the gap and above the vibrations, and the polarisability is by Clausius and Mossotti's relation. A single permittivity is a mean over directions, and the single index and the reflectance follow from the mean electronic permittivity. The principal indices are listed lowest first, and the birefringence is their spread.", "Tensors have x along a and y in the plane of a and b, and a Born tensor is that of the atom at its site's listed position, with a row for each direction of the field.", "The listed frequencies are harmonic, at Γ and transverse, with each degenerate set given once. Stability away from Γ wasn't calculated.", "The remaining notes are on the crystal's structure and ground state.", "The gap in r²SCAN is typically 20 to 30% too narrow, by our tests."], "values": {"static_permittivity": 5.62, "electronic_permittivity": 2.76, "ionic_permittivity": 2.86, "refractive_index": 1.66, "principal_refractive_indices": [1.526, 1.703, 1.745], "birefringence": 0.219, "reflectance_below_the_gap": 0.062, "electronic_polarisability_Å3_per_formula_unit": 7.4, "static_permittivity_tensor": [[6.26, 0, 0], [0, 5.84, 0], [0, 0, 4.76]], "electronic_permittivity_tensor": [[2.9, 0, 0], [0, 3.05, 0], [0, 0, 2.33]], "born_charges_e": [{"site": "K", "mean": 1.23, "tensor": [[1.28, 0, 0], [0, 1.24, 0.08], [0, -0.01, 1.16]]}, {"site": "C", "mean": 0.82, "tensor": [[1.22, 1.31, 0], [1.38, 1.37, 0], [0, 0, -0.12]]}, {"site": "N", "mean": -1.24, "tensor": [[-1.54, -0.72, 0], [-0.83, -1.57, 0], [0, 0, -0.63]]}, {"site": "S", "mean": -0.81, "tensor": [[-0.96, -0.45, 0], [-0.42, -1.05, 0], [0, 0, -0.41]]}], "infrared_active_frequencies_cm-1": [78, 104, 108, 112, 127, 129, 138, 151, 158, 174, 490, 505, 507, 792, 793, 2074, 2075], "permittivity_that_each_adds": [0.0, 0.16, 0.88, 0.56, 0.17, 0.65, 0.12, 0.17, 0.01, 0.09, 0.0, 0.0, 0.01, 0.0, 0.0, 0.02, 0.02], "other_optical_frequencies_cm-1": [67, 71, 75, 78, 82, 91, 95, 98, 99, 102, 108, 110, 114, 127, 133, 142, 144, 152, 166, 496, 498, 498, 505, 505, 793, 794, 2082, 2084], "highest_polar_longitudinal_frequency_cm-1": 2099}, "measured": ["Measured: refractive index 1.66 (at 589 nm).", "Measured: static permittivity 7.9 (298 K, at 2 MHz).", "Measured: static permittivity 7.9 (295 K, dielectric measurement at 2 MHz)."], "structure": {"cell": {"a": 6.696, "b": 6.665, "c": 7.517}, "sites": [["K", "4c", 0.1967, 0.25, 0], ["C", "4d", 0.2313, 0.7102, 0.25], ["N", "4d", 0.1104, 0.5813, 0.25], ["S", "4d", 0.3975, 0.8887, 0.25]], "relaxed_in": "r²SCAN", "starting_structure": "a calculated one from the Materials Project"}, "ground_state": {"method": "r²SCAN", "program": "dft", "energy_above_hull_meV_per_atom": 34, "magnetic_order": "none"}, "notes_on_the_results": {"notes": ["Of the 2.86 that the ions add to the mean permittivity, 0.88 comes from the vibration at 108 cm⁻¹ (kinetic energy 45% K, 31% S, 13% N and 11% C), 0.65 from that at 129 cm⁻¹ (47% N, 39% K and 14% C) and 0.56 from that at 112 cm⁻¹ (41% S, 31% K, 17% N and 11% C). The lowest vibration that adds 0.1 or more is at 104 cm⁻¹ (52% K and 42% S), and adds 0.16. The polar vibrations' mean frequency, weighted by what each adds and taken over inverse squares, is 119 cm⁻¹.", "The lowest optical vibration's kinetic energy is 73% S and 19% K, and the highest one's 61% C and 38% N.", "The structure's symmetry forbids piezoelectricity."]}, "run_times": {"this_property": ["r²SCAN DFPT Γ-point phonons, permittivity and Born charges with their ground state (16 atoms, 36 k-points, further k-points of its own for the field's response): 20 s on 16 vCPUs (AMD EPYC)."]}}